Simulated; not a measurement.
{"material": "amorphous SiO₂/largely crystalline HfO₂ with an oxide layer of 50% Li and 50% Sr", "family": "dipole layers between amorphous silica and largely crystalline hafnia", "design": {"dopant": "Sr", "codopant": "Li", "share": 50}, "added_cations_1e14_per_cm2": {"Li": 3.63, "Sr": 3.63}, "method": "Learned potentials made this structure. NEP89 quenched the two films, and PET-MAD relaxed them, and then, with every mass set to 25 u, melted the middle of the stack at 5000 K, held it at 3200 K for 4.5 ps, cooled it to 1400 K in 9 ps and then to 100 K, and relaxed it. r²SCAN at 500 eV (PAW, Γ point, dipole correction) then relaxed it for up to 12 steps, towards 0.12 eV/Å. Atoms tagged 0 stayed where the potentials put them, and those tagged 2 moved as one body. The undoped stacks' and crystalline oxides' values were calculated beforehand in the DFT code, with the same PAW files. A threshold shift is the vacuum step of a blank, which is the same stack with a layer of HfO₂, less this stack's.", "check_against_measurements": "This method missed its check: for six elements, differences between mean shifts were 0.32 V off, where 0.25 was allowed and predicting no change gives 0.44. That supports a large change's direction, and not its size. The other quantities are unchecked. No measured shift was compared for Li. Measured with Sr alone, in other stacks: the most negative of five caps of unknown dose (Kirsch et al., Applied Physics Letters, 2008), whose shifts were 0.25 to 0.6 V in size (Sivasubramani et al., VLSI Symposium 2007).", "limits": "There is no silicon channel, gate metal or fixed charge, and the layer was put at the interface by hand. The potentials have no explicit long-range electrostatics. PET-MAD's energies favour large dipoles more than r²SCAN's do, so it probably exaggerates differences between layers. The slab's free faces can set its gap. The melt's height is fixed by an assumed volume for each oxide, which the added thickness mostly repeats.", "note": "This is one small glass. Its step scatters from glass to glass by 0.6 to 1.2 V, depending on the layer, so only the mean of many is a prediction. A state's shares are as the DFT code divides it among the atoms, and another division would give other shares.", "zero_of_the_shifts": "The blank only adds HfO₂ to HfO₂, which should shift nothing, yet its vacuum step lies 0.26 ± 0.05 V from that of the stack with no layer, for an unknown cause. So the zero of these shifts is unsure by about that much, and those from the blank were mostly more negative than the measured ones.", "threshold_shift_of_all_cells_V": {"mean": -0.884, "standard_error": 0.082, "cells": 128, "mean_from_the_stack_with_no_layer": -0.619}, "r2SCAN": {"vacuum_step_hafnia_less_silica_eV": -0.643, "slab_gap_eV": 4.238, "highest_filled_state_shares": {"Si": 0.0, "O": 0.92, "Hf": 0.04, "Li": 0.03, "Sr": 0.0}, "lowest_empty_state_shares": {"Si": 0.14, "O": 0.64, "Hf": 0.06, "Li": 0.11, "Sr": 0.06}, "threshold_shift_V": -1.499, "largest_force_left_eV_per_angstrom": 0.073, "dopants": {"Li": {"effective_coordination_number": 3.3, "oxygen_bond_angstrom": 1.981, "share_of_its_oxygens_on_Si": 0.5, "share_of_its_oxygens_on_Hf": 0.57}, "Sr": {"effective_coordination_number": 5.27, "oxygen_bond_angstrom": 2.552, "share_of_its_oxygens_on_Si": 0.58, "share_of_its_oxygens_on_Hf": 0.63}}, "Si_O_Si_bridges": 43, "oxygens_on_one_Si": 11, "O_O_bonds": 0}, "structure_from_the_learned_potentials": {"cell_angstrom": [10.5, 10.5, 28.0], "elements": "Si Si O O O Si O Si Si O O Si O O Si O O O O O O Si O O Si Si Si Si O O O Si O O O O Si O Si O O O O O Si O O O Si O O Si O Si O O Si O O O Si O Si O O O O O Si O Si O Hf O Hf O O O O O O O O O Hf Hf Hf Hf O O O O O O O Hf Hf Hf O O O O O Hf Hf O O O O Hf O Hf O O O Hf O Hf Hf O Hf O O Hf O O O O Hf Hf Hf O Hf O O O O O Hf O Hf O O O O O Li Sr Sr O O Sr O Sr Li Li O Li", "tags": "11010011101110000100101101000010011000100000001101111100010111110011101111111111112121212122211211222122222122221212212212121221212111212111122211111111111111", "positions_angstrom": [[10.371, 4.717, 12.197], [5.674, 7.527, 9.379], [6.332, 1.3, 5.086], [2.489, 4.757, 15.398], [5.314, 8.679, 8.294], [4.929, 1.329, 5.94], [5.035, 2.16, 10.836], [8.025, 3.81, 10.455], [9.998, 10.182, 14.079], [9.841, 3.925, 6.813], [6.545, 4.349, 10.776], [7.857, 1.209, 12.214], [1.049, 3.812, 11.462], [1.359, 10.039, 5.333], [8.41, 9.022, 7.28], [3.289, 8.158, 5.513], [5.456, 6.79, 6.309], [10.226, 4.142, 13.646], [3.045, 9.826, 7.526], [9.927, 9.384, 6.851], [4.322, 6.834, 9.913], [8.284, 3.799, 7.275], [3.858, 4.645, 10.637], [0.917, 0.331, 14.237], [10.483, 0.13, 5.978], [9.543, 7.526, 12.57], [7.74, 1.018, 5.86], [6.879, 6.454, 7.004], [4.402, 2.863, 6.02], [0.426, 1.409, 6.848], [1.819, 5.178, 9.437], [3.821, 6.833, 6.292], [3.861, 0.31, 5.25], [5.017, 3.961, 12.749], [6.283, 3.997, 15.023], [8.003, 7.577, 6.675], [0.567, 2.962, 7.239], [3.082, 6.84, 7.77], [1.626, 3.549, 9.939], [7.867, 2.301, 6.847], [8.279, 9.181, 8.872], [9.19, 0.723, 5.107], [6.716, 6.516, 8.623], [3.444, 5.372, 5.666], [4.472, 10.071, 8.299], [1.948, 3.514, 6.665], [6.718, 1.86, 13.227], [4.088, 0.004, 9.813], [2.856, 9.693, 5.895], [0.216, 6.375, 12.153], [8.294, 2.376, 11.164], [3.398, 5.709, 9.061], [6.485, 8.181, 10.613], [5.682, 3.018, 13.914], [8.104, 3.951, 8.867], [0.556, 2.949, 8.857], [3.469, 4.04, 6.615], [10.371, 8.772, 13.232], [7.447, 10.14, 6.642], [9.009, 0.678, 13.212], [5.089, 3.742, 11.121], [2.647, 2.309, 10.0], [3.386, 6.155, 15.395], [2.526, 7.481, 15.795], [3.98, 4.497, 8.12], [5.157, 0.792, 7.473], [9.174, 4.799, 11.058], [7.568, 10.419, 11.242], [3.645, 1.25, 10.782], [7.414, 4.981, 6.579], [7.862, 9.031, 10.451], [9.039, 8.111, 11.118], [7.748, 6.393, 18.789], [6.076, 7.887, 19.312], [7.584, 1.56, 18.778], [4.237, 3.016, 17.28], [8.095, 10.306, 17.977], [9.421, 5.448, 19.332], [0.35, 7.505, 17.076], [0.537, 10.102, 17.728], [5.879, 5.433, 18.71], [2.628, 5.464, 18.678], [2.455, 9.638, 22.905], [5.746, 0.344, 18.777], [2.452, 2.954, 21.38], [4.78, 0.148, 14.83], [5.952, 8.203, 21.385], [9.449, 8.914, 17.346], [4.203, 6.8, 20.899], [6.011, 2.84, 19.259], [9.454, 9.635, 22.91], [7.702, 9.322, 21.093], [2.452, 1.578, 22.852], [9.412, 7.996, 19.218], [7.243, 2.316, 16.984], [4.205, 0.289, 22.477], [2.359, 9.014, 17.262], [2.314, 3.97, 17.294], [2.453, 6.829, 22.855], [0.703, 9.322, 21.09], [0.706, 6.801, 20.898], [7.665, 7.754, 17.137], [0.703, 4.072, 21.087], [5.953, 2.955, 21.38], [7.704, 0.288, 22.478], [2.451, 4.387, 22.906], [7.701, 6.802, 20.899], [4.371, 8.417, 17.511], [4.202, 1.551, 20.896], [7.703, 5.538, 22.478], [0.705, 1.55, 20.894], [9.453, 2.954, 21.379], [4.016, 6.491, 13.946], [5.954, 4.383, 22.909], [6.287, 9.966, 15.878], [4.203, 5.538, 22.481], [7.704, 1.55, 20.895], [6.225, 9.21, 17.77], [0.704, 5.538, 22.478], [9.454, 6.825, 22.853], [0.931, 1.373, 18.617], [4.203, 4.072, 21.092], [2.348, 7.946, 19.097], [9.453, 8.204, 21.384], [2.412, 2.754, 19.248], [4.206, 9.325, 21.088], [9.453, 1.574, 22.848], [0.492, 4.836, 17.435], [2.454, 8.205, 21.383], [4.21, 1.679, 18.806], [0.704, 0.289, 22.476], [2.821, 0.281, 18.44], [4.265, 6.694, 18.673], [7.917, 5.018, 17.199], [5.952, 9.632, 22.914], [1.244, 2.317, 16.926], [9.454, 4.385, 22.907], [4.888, 9.292, 13.522], [6.134, 4.038, 17.092], [9.511, 2.292, 19.059], [0.638, 6.391, 18.787], [5.954, 1.572, 22.847], [7.704, 4.072, 21.09], [5.95, 6.824, 22.855], [4.535, 5.861, 16.578], [8.484, 6.944, 13.592], [0.184, 6.216, 9.973], [2.483, 8.941, 13.468], [9.693, 5.591, 15.52], [9.208, 9.77, 15.432], [3.143, 10.14, 15.706], [1.898, 2.424, 13.928], [4.465, 2.115, 14.467], [6.24, 7.52, 14.469], [7.837, 0.661, 15.983], [9.443, 4.02, 18.145], [3.02, 0.812, 12.174], [3.976, 5.596, 12.399]]}, "structure_after_r2SCAN": {"cell_angstrom": [10.5, 10.5, 28.0], "elements": "Si Si O O O Si O Si Si O O Si O O Si O O O O O O Si O O Si Si Si Si O O O Si O O O O Si O Si O O O O O Si O O O Si O O Si O Si O O Si O O O Si O Si O O O O O Si O Si O Hf O Hf O O O O O O O O O Hf Hf Hf Hf O O O O O O O Hf Hf Hf O O O O O Hf Hf O O O O Hf O Hf O O O Hf O Hf Hf O Hf O O Hf O O O O Hf Hf Hf O Hf O O O O O Hf O Hf O O O O O Li Sr Sr O O Sr O Sr Li Li O Li", "tags": "11010011101110000100101101000010011000100000001101111100010111110011101111111111112121212122211211222122222122221212212212121221212111212111122211111111111111", "positions_angstrom": [[10.498, 4.756, 12.148], [5.685, 7.538, 9.388], [6.332, 1.3, 5.086], [2.742, 4.953, 15.169], [5.314, 8.679, 8.294], [4.929, 1.329, 5.94], [5.219, 2.281, 10.535], [8.099, 3.885, 10.453], [10.237, 10.277, 13.794], [9.841, 3.925, 6.813], [6.663, 4.497, 10.84], [7.933, 1.24, 12.117], [1.136, 3.8, 11.447], [1.359, 10.039, 5.333], [8.41, 9.022, 7.28], [3.289, 8.158, 5.513], [5.456, 6.79, 6.309], [10.351, 4.232, 13.607], [3.045, 9.826, 7.526], [9.927, 9.384, 6.851], [4.309, 6.886, 9.9], [8.284, 3.799, 7.275], [3.951, 4.69, 10.543], [1.156, 0.428, 13.863], [10.483, 0.13, 5.978], [9.724, 7.579, 12.433], [7.74, 1.018, 5.86], [6.879, 6.454, 7.004], [4.402, 2.863, 6.02], [0.426, 1.409, 6.848], [1.852, 5.153, 9.423], [3.821, 6.833, 6.292], [3.861, 0.31, 5.25], [5.003, 3.902, 12.63], [6.536, 4.224, 14.75], [8.003, 7.577, 6.675], [0.567, 2.962, 7.239], [3.082, 6.84, 7.77], [1.664, 3.522, 9.926], [7.867, 2.301, 6.847], [8.279, 9.181, 8.872], [9.19, 0.723, 5.107], [6.716, 6.516, 8.623], [3.444, 5.372, 5.666], [4.472, 10.071, 8.299], [1.948, 3.514, 6.665], [6.748, 1.842, 13.134], [4.131, 0.024, 9.812], [2.856, 9.693, 5.895], [0.372, 6.41, 12.009], [8.332, 2.427, 11.096], [3.42, 5.711, 9.068], [6.514, 8.175, 10.611], [5.808, 3.144, 13.837], [8.104, 3.951, 8.867], [0.556, 2.949, 8.857], [3.469, 4.04, 6.615], [10.58, 8.856, 12.961], [7.447, 10.14, 6.642], [9.158, 0.767, 13.035], [5.206, 3.817, 11.014], [2.695, 2.284, 10.051], [3.639, 6.335, 15.14], [2.803, 7.676, 15.525], [3.98, 4.497, 8.12], [5.157, 0.792, 7.473], [9.301, 4.831, 11.0], [7.613, 10.432, 11.191], [3.87, 1.342, 10.748], [7.414, 4.981, 6.579], [7.884, 9.024, 10.437], [9.095, 8.099, 11.015], [8.059, 6.65, 18.503], [6.404, 8.16, 18.994], [7.937, 1.784, 18.46], [4.572, 3.31, 17.065], [8.416, 10.548, 17.624], [9.739, 5.719, 19.053], [0.636, 7.691, 16.784], [0.875, 10.335, 17.416], [6.196, 5.688, 18.433], [2.968, 5.724, 18.436], [2.805, 9.891, 22.597], [6.092, 0.583, 18.459], [2.802, 3.206, 21.072], [5.069, 0.282, 14.293], [6.302, 8.455, 21.077], [9.783, 9.131, 17.071], [4.553, 7.052, 20.591], [6.377, 3.086, 18.941], [9.804, 9.887, 22.602], [8.052, 9.574, 20.784], [2.802, 1.83, 22.544], [9.749, 8.263, 18.937], [7.587, 2.55, 16.679], [4.555, 0.541, 22.169], [2.718, 9.284, 16.935], [2.66, 4.218, 17.091], [2.803, 7.081, 22.547], [1.053, 9.574, 20.781], [1.056, 7.053, 20.59], [7.983, 7.99, 16.849], [1.053, 4.324, 20.779], [6.303, 3.207, 21.072], [8.054, 0.54, 22.17], [2.8, 4.639, 22.598], [8.051, 7.054, 20.591], [4.702, 8.652, 17.181], [4.552, 1.803, 20.588], [8.053, 5.79, 22.17], [1.055, 1.802, 20.586], [9.803, 3.206, 21.071], [4.216, 6.618, 13.667], [6.304, 4.635, 22.601], [6.507, 10.195, 15.512], [4.552, 5.79, 22.172], [8.054, 1.802, 20.587], [6.55, 9.465, 17.408], [1.054, 5.79, 22.169], [9.803, 7.077, 22.544], [1.266, 1.604, 18.301], [4.553, 4.325, 20.784], [2.696, 8.209, 18.781], [9.803, 8.456, 21.076], [2.743, 2.977, 18.948], [4.556, 9.577, 20.78], [9.803, 1.826, 22.54], [0.829, 5.031, 17.238], [2.804, 8.457, 21.074], [4.567, 1.906, 18.509], [1.054, 0.541, 22.168], [3.183, 0.535, 18.071], [4.598, 6.965, 18.384], [8.233, 5.25, 16.944], [6.302, 9.884, 22.606], [1.603, 2.541, 16.612], [9.804, 4.637, 22.599], [5.189, 9.246, 13.179], [6.461, 4.258, 16.858], [9.865, 2.522, 18.739], [0.97, 6.635, 18.511], [6.304, 1.825, 22.539], [8.054, 4.325, 20.782], [6.3, 7.076, 22.547], [4.827, 6.093, 16.286], [8.711, 7.018, 13.5], [0.217, 6.218, 9.93], [2.76, 8.957, 13.238], [10.009, 5.819, 15.356], [9.495, 9.884, 15.162], [3.46, 10.293, 15.288], [2.166, 2.508, 14.038], [4.679, 2.294, 14.565], [6.453, 7.543, 14.297], [8.096, 0.855, 15.649], [9.758, 4.272, 17.9], [3.592, 0.973, 12.272], [3.972, 5.58, 12.27]]}, "run_times": ["melt and quench of 2 cells with the learned potential PET-MAD, 64 runs (158 atoms): 2,682 to 5,552 s each on 4 vCPUs (AMD EPYC, Intel Xeon).", "r²SCAN relaxation, 128 runs (158 atoms): 75 to 1,528 s each on 16 vCPUs (AMD EPYC, Intel Xeon).", "HSE06 single point, 4 runs (158 atoms): 374 to 922 s each on 16 vCPUs (AMD EPYC, Intel Xeon)."]}